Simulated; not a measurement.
{"formula": "Ag4CdGe2S7", "space_group": "Cc", "property": "electric field gradients and quadrupole couplings", "method": {"name": "r²SCAN", "program": "dft", "known_error": "In our tests on 74 crystals, 83 quadrupole couplings of various elements lay typically 10% from the measured ones, and within 25% four times in five, though small ones can be far off."}, "notes": ["The gradients are for atoms at rest. Vzz is the tensor's principal value of largest size. A coupling is the size of eQVzz/h, for the isotope's tabulated quadrupole moment Q (Stone, IAEA, INDC(NDS)-0833, 2021). A site's number counts its element's sites in the structure's order.", "The remaining notes are on the crystal's structure and ground state.", "r²SCAN puts Cu's and Ag's filled d levels too high, so such a compound's gap is typically 0.6 to 1.1 eV too narrow, and can close."], "values": {"sites": {"Ag1": {"Vzz_1e21_V_per_m2": 5.5, "asymmetry": 0.73}, "Ag2": {"Vzz_1e21_V_per_m2": -5.7, "asymmetry": 0.78}, "Ag3": {"Vzz_1e21_V_per_m2": 2.77, "asymmetry": 0.58}, "Ag4": {"Vzz_1e21_V_per_m2": 4.74, "asymmetry": 0.42}, "Cd": {"Vzz_1e21_V_per_m2": 6.64, "asymmetry": 0.25}, "Ge1": {"Vzz_1e21_V_per_m2": 8.71, "asymmetry": 0.48, "isotope": "73Ge", "quadrupole_coupling_size_MHz": 41.3, "highest_NQR_line_MHz": 6.75}, "Ge2": {"Vzz_1e21_V_per_m2": 4.55, "asymmetry": 0.38, "isotope": "73Ge", "quadrupole_coupling_size_MHz": 21.6, "highest_NQR_line_MHz": 3.55}, "S1": {"Vzz_1e21_V_per_m2": 11.9, "asymmetry": 0.39, "Vzz_axis": "towards a neighbouring Ge", "isotope": "33S", "quadrupole_coupling_size_MHz": 20.0, "highest_NQR_line_MHz": 10.2}, "S2": {"Vzz_1e21_V_per_m2": 13.0, "asymmetry": 0.08, "Vzz_axis": "towards a neighbouring Ge", "isotope": "33S", "quadrupole_coupling_size_MHz": 21.8, "highest_NQR_line_MHz": 10.9}, "S3": {"Vzz_1e21_V_per_m2": 13.9, "asymmetry": 0.09, "Vzz_axis": "towards a neighbouring Ge", "isotope": "33S", "quadrupole_coupling_size_MHz": 23.3, "highest_NQR_line_MHz": 11.7}, "S4": {"Vzz_1e21_V_per_m2": -13.3, "asymmetry": 0.66, "Vzz_axis": "at 89° to its shortest bond (to Ge)", "isotope": "33S", "quadrupole_coupling_size_MHz": 22.3, "highest_NQR_line_MHz": 11.9}, "S5": {"Vzz_1e21_V_per_m2": 13.4, "asymmetry": 0.25, "Vzz_axis": "towards a neighbouring Ge", "isotope": "33S", "quadrupole_coupling_size_MHz": 22.5, "highest_NQR_line_MHz": 11.4}, "S6": {"Vzz_1e21_V_per_m2": 13.0, "asymmetry": 0.31, "Vzz_axis": "towards a neighbouring Ge", "isotope": "33S", "quadrupole_coupling_size_MHz": 21.8, "highest_NQR_line_MHz": 11.1}, "S7": {"Vzz_1e21_V_per_m2": 14.3, "asymmetry": 0.38, "Vzz_axis": "towards a neighbouring Ge", "isotope": "33S", "quadrupole_coupling_size_MHz": 23.9, "highest_NQR_line_MHz": 12.3}}}, "structure": {"cell": {"a": 17.572, "b": 6.835, "c": 10.584, "beta": 93.32}, "sites": [["Ag", "4a", 0, 0.118, 0], ["Ag", "4a", 0.0673, 0.2994, 0.3559], ["Ag", "4a", 0.2172, 0.3154, 0.075], ["Ag", "4a", 0.2752, 0.1696, 0.4548], ["Cd", "4a", 0.4269, 0.1694, 0.1663], ["Ge", "4a", 0.1375, 0.1798, 0.7113], ["Ge", "4a", 0.3484, 0.3284, 0.7854], ["S", "4a", 0.0455, 0.3249, 0.8144], ["S", "4a", 0.1092, 0.1254, 0.1665], ["S", "4a", 0.1634, 0.3412, 0.5412], ["S", "4a", 0.2438, 0.1728, 0.8575], ["S", "4a", 0.3178, 0.3588, 0.2559], ["S", "4a", 0.3892, 0.1855, 0.6134], ["S", "4a", 0.4391, 0.2927, 0.9386]], "relaxed_in": "r²SCAN", "starting_structure": "a calculated one from the Materials Project"}, "ground_state": {"method": "r²SCAN", "program": "dft", "energy_above_hull_meV_per_atom": 2, "magnetic_order": "none"}, "notes_on_the_results": {"notes": ["By Löwdin's projections, S3's p orbital along the axis of Vzz holds 1.32 electrons, and the two across it 1.75 each on average; S5's p orbital along the axis of Vzz holds 1.34 electrons, and the two across it 1.75 each on average; S7's p orbital along the axis of Vzz holds 1.35 electrons, and the two across it 1.77 each on average. These counts move charge from anions to cations, so they compare only between sites with like neighbours, and to about 0.03 electron. They can explain a change of tens of percent in a gradient, but no smaller one."]}, "run_times": {"this_property": ["r²SCAN single point with electric field gradients (28 atoms, 72 k-points): 21 s on 16 vCPUs (AMD EPYC).", "r²SCAN single point (28 atoms, 72 k-points): 58 s on 16 vCPUs (Intel Xeon).", "Together these used 21 vCPU-minutes."]}}